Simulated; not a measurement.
{"material": "amorphous Si₆₁Ca₃₉ oxide", "nominal_atomic_percent": {"Ca": 14.94, "O": 61.69, "Si": 23.37}, "how_its_cells_were_made": "The learned potential PET-MAD-S 1.6 cooled 6 melts of about 100 atoms (starting temperature 3700 to 4300 K) at 82 to 94 K/ps, with its pressure corrected to DFT's, to 45% of their starting temperature, and then to 300 K in a few ps. VASP, in r²SCAN+rVV10 without spin, then relaxed each glass's atoms and volume at 0 K. Springs kept the hot anions from pairing. So fast a quench leaves more disorder than a real glass has, and the composition may really crystallise or unmix.", "cell": "Number 3 of 6. One cell's values scatter about the glass's.", "atoms_in_the_cell": {"Ca": 15, "O": 61, "Si": 23}, "structure": {"method": "A learned potential's quench, last relaxed in r²SCAN+rVV10 by our DFT code.", "cubic_cell_side_angstrom": 11.156, "positions_angstrom": {"Ca": [[5.13, 1.37, 10.07], [10.26, 4.6, 2.37], [7.22, 4.26, 11.12], [5.42, 2.21, 5.17], [8.59, 4.67, 6.29], [8.67, 1.51, 4.28], [11.12, 1.09, 7.06], [6.3, 6.85, 8.43], [4.18, 10.12, 6.82], [0.84, 8.76, 7.47], [3.79, 6.67, 6.8], [5.15, 10.16, 3.7], [8.16, 10.22, 7.09], [1.35, 2.57, 10.04], [8.73, 1.14, 10.61]], "O": [[2.05, 1.95, 2.47], [2.33, 6.03, 5.02], [9.23, 2.41, 6.59], [11.07, 4.8, 9.08], [2.1, 11.09, 0.82], [7.11, 1.05, 6.04], [9.27, 5.54, 11.13], [10.13, 7.28, 7.07], [4.4, 0.75, 1.94], [5.61, 7.84, 1.44], [1.66, 6.7, 7.91], [10.54, 2.33, 3.15], [9.74, 6.05, 4.69], [6.91, 3.31, 7.33], [1.92, 1.88, 7.81], [6.65, 1.52, 0.63], [3.75, 0.37, 4.92], [1.85, 10.6, 6.52], [8.36, 8.26, 5.35], [11.0, 8.53, 5.16], [5.0, 5.13, 7.78], [4.46, 2.57, 7.62], [2.4, 4.26, 8.45], [8.12, 7.89, 0.51], [1.38, 7.49, 3.1], [6.15, 9.56, 5.8], [0.04, 3.83, 0.35], [4.33, 8.27, 8.28], [1.34, 8.65, 0.82], [6.36, 6.25, 10.62], [8.99, 3.29, 10.05], [1.38, 10.4, 3.96], [10.37, 10.22, 8.0], [4.74, 10.73, 8.9], [8.12, 3.91, 2.11], [6.2, 8.05, 3.79], [5.63, 3.06, 2.61], [3.24, 2.11, 0.02], [1.14, 3.97, 3.93], [0.63, 4.65, 6.54], [6.03, 8.83, 10.26], [7.97, 8.36, 8.23], [9.78, 10.31, 10.72], [10.94, 1.12, 9.46], [3.49, 9.24, 10.69], [8.37, 5.8, 8.27], [1.15, 9.96, 9.69], [3.91, 6.79, 3.07], [6.58, 0.75, 3.29], [6.24, 5.58, 2.82], [3.29, 8.41, 5.03], [10.02, 7.51, 9.72], [10.02, 10.96, 4.92], [1.31, 1.58, 4.97], [7.81, 0.98, 8.53], [5.78, 3.41, 9.71], [6.15, 6.84, 6.12], [2.95, 3.68, 5.9], [10.62, 9.33, 2.72], [7.19, 3.68, 4.59], [10.54, 7.14, 1.33]], "Si": [[6.87, 4.09, 3.08], [2.15, 0.14, 5.1], [5.49, 6.98, 2.79], [5.57, 3.73, 8.19], [1.1, 5.23, 8.06], [2.7, 7.31, 4.03], [10.76, 10.65, 9.54], [4.63, 9.26, 9.53], [2.94, 1.24, 1.31], [2.02, 9.77, 11.05], [6.71, 8.1, 5.37], [2.9, 3.05, 7.44], [0.4, 8.21, 2.01], [9.09, 7.23, 8.36], [9.79, 7.44, 5.45], [0.91, 2.35, 3.56], [7.81, 1.91, 7.23], [10.98, 9.9, 4.21], [1.7, 4.58, 5.31], [10.14, 4.32, 10.39], [6.55, 7.67, 0.12], [9.49, 7.16, 0.06], [5.91, 1.52, 2.05]]}}, "density": {"method": "The volume that VASP's r²SCAN+rVV10 gave after the learned potential's quench.", "known_error": "It was 4% from the measured density (root mean square) in 45 oxide glasses and dense films.", "g_per_cm3": 2.66}, "thermal_conductivity": {"method": "Calculated by the harmonic theory of Allen and Feldman, in r²SCAN+rVV10 without spin, by our plane-wave PAW DFT code. That relaxed the cell's atoms again at its volume, to 0.003 eV/Å, and found its force constants by perturbation theory, at 500 eV and Γ. They were interpolated to 4×4×4 wavevectors, with the long-ranged forces of the Born charges. A mode's diffusivity sums its couplings to the others by the heat flux, and we gave that sum's delta function a Gaussian's standard deviation of 1.3 meV, which is four spacings of the lower half of the modes. The modes have Bose–Einstein statistics, and the structure is frozen at every temperature. Anharmonicity, the long free paths of sound waves, any electrons' heat and a film's interfaces are left out.", "known_error": "It usually reads low, and it failed its check on films. For about 55 bulk oxide glasses at room temperature, it gave a median 0.8 of the measured value, and 0.65 to 1.1 for eight in ten. About a quarter of those were measured as diffusivities, which we multiplied by our own heat capacities. For 19 oxide and nitride films the median was 0.8 too, but that range was 0.5 to 1.6, and it predicted the changes between one laboratory's films no better than assuming none. In–Zn and In–Ga–Zn oxides read 0.45 to 0.75, and no oxide of Hf or Zr could be checked. Other temperatures are nearly unchecked, and the cold values can be much lower still, as Si₃N₄'s was at 100 K.", "at_300_k_w_per_m_k": 0.854, "along_x_y_and_z_at_300_k_w_per_m_k": [0.85, 0.781, 0.932], "by_temperature_w_per_m_k": {"100 K": 0.466, "150 K": 0.626, "200 K": 0.731, "250 K": 0.802, "300 K": 0.854, "400 K": 0.923, "500 K": 0.966, "600 K": 0.993}}, "dielectric_response": {"method": "Perturbation theory in r²SCAN+rVV10 by our DFT code, on a shifted 2×2×2 mesh, with the ions' part from the harmonic modes at Γ. One soft mode can dominate that part in a cell.", "known_error": "These weren't themselves checked against measurements. In 356 oxide cells both constants were a median 2% above those of a method in VASP, whose static constant erred by about 25% against measured oxides. That one was 1.6 to 1.8 times too high for five of nine films with much La or Zr, and only 0.4 to 0.6 of the four highest measured constants, those of Nb₂O₅, SrTa₂O₆, LaLuO₃ and a bismuth borate.", "electronic_dielectric_constant": 2.54, "static_dielectric_constant": 7.84, "mean_born_charges_e": {"Ca": 2.32, "O": -1.74, "Si": 3.11}}, "run_times": ["r²SCAN+rVV10 relaxation, perturbation theory with a field and Allen–Feldman sums in our DFT code (99 atoms): 387 s on 16 vCPUs (AMD EPYC)."]}